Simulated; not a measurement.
{"formula": "CaLaCu4Si2", "space_group": "P-6m2", "property": "Bader charges", "method": {"name": "r²SCAN, with Bader's analysis of the density", "program": "our DFT code", "known_error": "In our tests on over 100 crystals, our DFT code's and VASP's mean charges of an element differed by 0.01 e in the median, and by about 0.3 e at most, in perchlorates, where our DFT code's match a calculation with all the electrons."}, "notes": ["A Bader charge is not an oxidation state: in a salt it's usually smaller, and in an alloy it also counts how the atoms share the space.", "Our own script averages the atoms' charges, and gives any maximum of the density on a bond between two like atoms of a non-metal or metalloid to those atoms.", "Electrons between the atoms, as in an electride, count as an atom's unless the density has a maximum there."], "caution": "The crystal's structure or ground state is in some doubt; see the notes after the results.", "structure": {"cell": {"a": 4.084, "c": 10.099}, "sites": [["Ca", "1a", 0, 0, 0], ["La", "1d", "1/3", "2/3", 0.5], ["Cu", "2g", 0, 0, 0.2849], ["Cu", "2h", "1/3", "2/3", 0.1963], ["Si", "2i", "2/3", "1/3", 0.2575]], "relaxed_in": "r²SCAN", "starting_structure": "a calculated one from the Open Quantum Materials Database"}, "values": {"mean_charges_e": {"Ca": 1.39, "La": 1.44, "Cu": -0.49, "Si": -0.44}, "mean_basin_volumes_Å3": {"Ca": 14.7, "La": 23.5, "Cu": 16.7, "Si": 20.4}}, "ground_state": {"method": "r²SCAN", "program": "our DFT code", "energy_above_hull_meV_per_atom": 68, "magnetic_order": "none"}, "notes_on_the_results": {"notes": ["The remaining notes are on the crystal's structure and ground state.", "No moments are counted, by the atomic spheres and the net moment, but the run that gives the ground state's energy is spin-polarised, which the real crystal may not be. Its spin density's absolute value adds up to 0.06 μB per atom. Other results here may be for a state without spin."]}, "run_times": {"this_property": ["Our DFT code, r²SCAN single point with Bader charges (8 atoms, 720 k-points, spin-polarised): 3.0 min on 4 vCPUs (Intel Xeon)."]}}